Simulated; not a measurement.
{"formula": "Mg2NF", "space_group": "I4_1/amd", "property": "point defect", "of": {"defect": "interstitial H"}, "method": {"name": "r²SCAN supercell at one k-point, searched from several starting structures in PBEsol, relaxed in VASP, given its energies by single points in our DFT code, corrected for its size, and set against HSE06's band edges", "program": "VASP 6.6.1 for the supercells' structures, with our DFT code for their energies, our DFT code for the band edges and the permittivity, and pydefect 0.10.1 for the correction", "known_error": "Hydrogen's levels were 0.07 eV from measured ones on average in eight semiconductors, though in wide gaps it came out deep where a shallow state is also seen; formation energies were 0.5 eV off for Schottky and Frenkel pairs, nearly all in halides, and a like calculation of neutral oxygen vacancies was 0.8 eV off. All those tests but the oxygen vacancies' had VASP's energies for the supercells, and not our DFT code's. The cells weren't relaxed again in our DFT code, which would usually change the energies only slightly."}, "notes": ["Charges from +1 to −1 were calculated, in a supercell of 72 atoms whose images lie 10.1 Å apart. There, at one mean-value k-point, away from Γ, VASP relaxed ten defect structures with PBEsol, and then, with r²SCAN, the best at each charge that the defect held. A relaxation stops, often at its first step in the second functional, once it is predicted to gain under 4 meV more in the first or 8 meV in the second, and that gain is counted. One that runs out of steps may have up to 50 meV left. The size correction (after Kumagai and Oba) uses a static permittivity of 9.0 to 12.5 by axis.", "Only its likeliest places were calculated, so a lower one may have been missed. Only the nearest neighbours are listed, so longer bonds may be left out. HSE06 often makes so wide a gap too narrow, by a few tenths of an eV or, in the widest, by over 2 eV, so levels may lie further from one edge or both than is given, and one just inside the true gap may be missed. The edges' error also passes into the formation energies of charged states, and of those with a shallow or localised carrier.", "The remaining notes are on the crystal's structure and ground state.", "The gap in r²SCAN is typically 20 to 30% too narrow, by our tests."], "structure": {"origin_choice": 2, "cell": {"a": 4.173, "c": 10.054}, "sites": [["Mg", "8e", 0, 0.25, 0.0874], ["N", "4a", 0, 0.75, 0.125], ["F", "4b", 0, 0.25, 0.375]], "relaxed_in": "r²SCAN", "starting_structure": "a calculated one from the Materials Project"}, "values": {"host_band_gap_eV": 3.6, "stable_charges": [1, -1], "transition_levels": [{"charges": "+1/-1", "above_valence_band_eV": 2.53, "below_conduction_band_eV": 1.07}], "formation_energy_with_fermi_level_at_valence_band_top_eV": {"+1": -0.77, "-1": 4.29}, "formation_energy_with_fermi_level_in_mid_gap_eV": 1.03, "growth_for_these_energies": {"favours_the_defect": "most", "chemical_potentials_from_elements_at_0_K_eV": {"H": -0.71}, "in_equilibrium_with": ["H₂ gas at 1000 K and 1 bar"]}}, "ground_state": {"method": "r²SCAN", "program": "our DFT code", "energy_above_hull_meV_per_atom": 4, "magnetic_order": "none"}, "notes_on_the_results": {"notes": ["Aligned by the mean electrostatic potential, HSE06's valence-band top lies 0.63 eV below r²SCAN's, and its conduction-band bottom 0.07 eV above r²SCAN's, whose gap is 2.90 eV with the supercell's settings. Unless it is said below, a deep level stays put while those edges move, so its depth changes by that edge's shift.", "The formation energies and levels are from single points in our DFT code with r²SCAN, at the same k-point, on the structures that VASP relaxed: the perfect cell's and the defect's at charges of +1, 0 and −1. The elements' energies are our DFT code's too, as the chemical potentials are. The structures, the spins and the orbitals that decide which states count are VASP's. So are r²SCAN's own gap and band edges above.", "The level (+1/−1) takes more than one electron at once (negative U), and there the charge 0 lies 1.03 eV higher by a hydrogen-like estimate.", "At a charge of +1, it has 1 N at 1.01 Å. At a charge of −1, it has 4 Mg at 1.92 to 2.31 Å and 2 F at 2.20 to 2.29 Å, and 2 F atoms have moved 0.6 to 0.8 Å away from it.", "H₂ is taken as no richer than at 1000 K and 1 bar, and all else is at 0 K. Steam and hydrogen's other gaseous compounds are counted only as solids at 0 K, so in a crystal that hydrogen reduces easily the true formation energy is higher. With the Fermi level less than 0.77 eV above the valence-band top its energy is below zero, so it would form until it had pushed the Fermi level back."]}, "run_times": {"this_property": ["Our DFT code, r²SCAN single point, 5 runs: from 5 s (8 atoms, 128 k-points) to 51 s (73 atoms, 1 k-point, spin-polarised) on 4 vCPUs, summing to 2.3 min.", "Our DFT code, HSE06 single point with band energies (8 atoms, 147 k-points, bands at 2 k-points): 20 s on 16 vCPUs (AMD EPYC).", "Our DFT code, r²SCAN single point with band energies (8 atoms, 243 k-points, bands at 4 k-points): 4 s on 4 vCPUs (AMD EPYC).", "Our DFT code, r²SCAN DFPT Γ-point phonons, permittivity and Born charges with their ground state (8 atoms, 200 k-points, further k-points of its own for the field's response): 12 s on 16 vCPUs (AMD EPYC).", "pydefect, finite-size charge corrections, 10 runs: 2 to 4 s each on 4 vCPUs, summing to 28 s.", "Its runs, timed or not, include those on the perfect crystal, and any on an element, but not those behind its hull of competing phases."]}}